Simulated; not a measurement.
{"formula": "KNaZnP2O7", "space_group": "P2_1/c", "property": "band gap", "method": {"name": "HSE06, without phonons or spin–orbit coupling, but for the values that name the coupling", "program": "dft"}, "notes": ["Coordinates of k are in the reciprocal axes of the conventional cell."], "values": {"band_gap_eV": 6.26, "gap_type": "indirect", "valence_top_at": "zone-boundary point k = (0.5, 0.5, 0)", "conduction_bottom_at": "Γ", "least_direct_gap_eV": 6.38, "least_direct_gap_at": "Γ", "band_gap_with_spin_orbit_eV": 6.25}, "structure": {"cell": {"a": 7.431, "b": 7.278, "c": 14.47, "beta": 120.21}, "sites": [["K", "4e", 0.0056, 0.206, 0.1018], ["Na", "4e", 0.486, 0.5247, 0.6125], ["Zn", "4e", 0.4489, 0.0198, 0.6205], ["P", "4e", 0.2254, 0.2137, 0.3993], ["P", "4e", 0.2286, 0.7179, 0.2046], ["O", "4e", 0.0089, 0.7052, 0.2028], ["O", "4e", 0.2122, 0.642, 0.6246], ["O", "4e", 0.2398, 0.0541, 0.4714], ["O", "4e", 0.2636, 0.0986, 0.9487], ["O", "4e", 0.2745, 0.5213, 0.1839], ["O", "4e", 0.3585, 0.1817, 0.3471], ["O", "4e", 0.3815, 0.7366, 0.822]], "relaxed_in": "r²SCAN", "starting_structure": "a calculated one from the Materials Project"}, "ground_state": {"method": "r²SCAN", "program": "dft", "energy_above_hull_meV_per_atom": 0, "band_gap_eV": 5.02, "magnetic_order": "none"}, "notes_on_the_results": {"notes": ["The gap with spin–orbit coupling is HSE06's, less the 0.01 eV that the coupling takes from the gap in r²SCAN on this structure."], "on_the_method": {"known_error": "In our tests on 19 crystals other than halides to which it gave over 6 eV, HSE06 missed the measured gap, mostly an edge of absorption, by 0.65 eV on average, and was usually too narrow."}}, "run_times": {"this_property": ["HSE06 single point with band energies (48 atoms, 8 k-points, bands at 4 k-points): 60 s on 16 vCPUs (AMD EPYC).", "r²SCAN+SOC single point with band energies (48 atoms, 18 k-points, with a search for the band edges over many further k-points): 55 s on 16 vCPUs (AMD EPYC).", "Together these used 31 vCPU-minutes.", "Of these, the runs added for a study of the band edges with spin–orbit coupling (methods run: r²SCAN+SOC) used 15 vCPU-minutes.", "A calculation may also rest on runs that weren't added for it."]}}